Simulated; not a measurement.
{"formula": "MgZnAl6", "space_group": "Amm2", "property": "relaxed structure and formation energy", "method": {"name": "r²SCAN", "program": "dft", "known_error": "On alloys and other crystals with few anions or none in our tests, it missed measured formation enthalpies by 0.05 eV per atom and volumes by 1.5% on average. Its competing phases and elements may have used any of our builds. Put on one zero, their energies agreed within 0.13 meV per atom in nine of ten, but about one magnetic run in fifty ended in another state."}, "notes": ["A learned potential took the relaxation's first steps, and DFT finished it. No distortion of lower symmetry was looked for, except any that an order of spins or orbitals brings, so the crystal may be unstable against one.", "The hull is built from a list of measured and predicted phases of these elements, in the same method. Most of those were relaxed by a learned potential and then loosely by DFT, which in a few left the potential's cell as it was.", "The states at the Fermi level are averaged over about 0.1 eV.", "A label such as Al1 counts that element's sites, in the structure's order.", "The formation energy is relative to hcp Mg, hcp Zn and fcc Al.", "Our list of phases has no other structure of this formula, so none was compared."], "structure": {"cell": {"a": 3.996, "b": 8.161, "c": 8.08}, "sites": [["Mg", "2a", 0, 0, 0], ["Zn", "2b", 0.5, 0, 0.2478], ["Al", "2a", 0, 0, 0.49], ["Al", "2b", 0.5, 0, 0.7402], ["Al", "4d", 0, 0.2476, 0.745], ["Al", "4e", 0.5, 0.2441, 0.4936]], "relaxed_in": "r²SCAN", "before_relaxation": {"source": "a calculated one from the Alexandria database", "space_group": "Amm2", "cell": {"a": 4.099, "b": 8.181, "c": 8.119}, "sites": [["Mg", "2a", 0, 0, 0], ["Zn", "2b", 0.5, 0, 0.2456], ["Al", "2a", 0, 0, 0.4896], ["Al", "2b", 0.5, 0, 0.7408], ["Al", "4d", 0, 0.2454, 0.7444], ["Al", "4e", 0.5, 0.2437, 0.4927]]}}, "values": {"formation_energy_eV_per_atom": 0.024, "energy_above_hull_meV_per_atom": 57, "cohesive_energy_eV_per_atom": 3.07, "band_gap_eV": 0.0, "states_at_fermi_level_per_eV_per_atom": 0.36, "unenhanced_sommerfeld_coefficient_mJ_per_K2_per_mol_of_atoms": 0.85, "density_g_per_cm3": 3.17, "volume_Å3_per_atom": 16.47, "magnetic_order": "none", "dimensions_of_bonding": 3, "is_polar": true, "nearest_neighbours_Å": {"Zn–Al": 2.8, "Al–Al": 2.82, "Mg–Zn": 2.83}, "neighbours": {"Mg": "2 Zn at 2.83 Å and 10 Al (2 at 2.86, 6 at 2.89 and 2 at 2.90 Å) [cuboctahedron]", "Zn": "10 Al at 2.80 to 2.93 Å and 2 Mg at 2.83 Å [cuboctahedron]", "Al1": "2 Zn at 2.80 Å and 10 Al at 2.82 to 2.89 Å [cuboctahedron]", "Al2": "10 Al (2 at 2.82, 6 at 2.84 and 2 at 2.92 Å) and 2 Mg at 2.90 Å [cuboctahedron]", "Al3": "8 Al at 2.83 to 2.89 Å, 2 Mg at 2.86 and 2.89 Å and 2 Zn at 2.87 Å [cuboctahedron]", "Al4": "2 Zn at 2.81 and 2.93 Å, 8 Al at 2.82 to 2.92 Å and 2 Mg at 2.89 Å [cuboctahedron]"}, "shortest_distances_of_other_pairs_Å": {"Mg–Mg": 4.0, "Zn–Zn": 4.0}, "lowest_mixture_of_other_formulas": [{"formula": "Al", "share_of_atoms": 0.625}, {"formula": "MgAl2", "space_group": "P6_3/mmc", "share_of_atoms": 0.188, "formation_energy_eV_per_atom": -0.012, "structure_is_from": "the Materials Project"}, {"formula": "MgZn2", "space_group": "P6_3/mmc", "share_of_atoms": 0.188, "formation_energy_eV_per_atom": -0.165, "structure_is_from": "the Materials Project"}], "energy_above_that_mixture_meV_per_atom": 57}, "notes_on_the_results": {"notes": ["No moments survive from a start with parallel spins."]}, "run_times": {"relaxation_and_ground_state": ["The learned potential PET-MAD, first guess at the structure, which DFT may not use (8 atoms): 14 s on 4 vCPUs (AMD EPYC).", "r²SCAN single point, 4 runs (8 atoms): from 8 s (216 k-points, light settings) to 16 s (700 k-points) on 4 vCPUs (AMD EPYC), summing to 46 s.", "r²SCAN relaxation, 2 runs (8 atoms): 5 s (300 k-points, 5 steps) and 13 s (700 k-points, 4 steps) on 16 vCPUs (AMD EPYC).", "r²SCAN single point with band energies (8 atoms, 350 k-points, bands at 274 k-points): 9 s on 16 vCPUs (AMD EPYC).", "Together these used 11 vCPU-minutes."]}}